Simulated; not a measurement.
{"formula": "CeZnSbO", "space_group": "P4/nmm", "property": "a calculation that gave no result", "of": {"calculation": "harmonic phonons", "settings": {"functional": "r2SCAN", "listed": true}}, "method": {"name": "harmonic phonons, for the crystal as relaxed in r²SCAN", "program": "dft"}, "notes": ["The remaining notes are on the crystal's structure and ground state.", "r²SCAN leaves the 4f electron of trivalent Ce at the Fermi level, which can make an insulator a metal. A partly filled 4f shell has several states in r²SCAN, and a calculation can end in one that is up to 0.1 eV per atom above the lowest.", "r²SCAN can give a metal moments that are too large, or that the real one lacks, and can choose the wrong order."], "caution": "The crystal's structure or ground state is in some doubt; see the notes after the results.", "structure": {"origin_choice": 2, "cell": {"a": 4.191, "c": 9.551}, "sites": [["Ce", "2c", 0.25, 0.25, 0.3809], ["Zn", "2a", 0.75, 0.25, 0], ["Sb", "2c", 0.25, 0.25, 0.8199], ["O", "2b", 0.75, 0.25, 0.5]], "relaxed_in": "r²SCAN", "starting_structure": "a calculated one from the Materials Project"}, "ground_state": {"method": "r²SCAN", "program": "dft", "energy_above_hull_meV_per_atom": 0, "magnetic_order": "ferromagnetic", "kind_of_order_is_decided_in_this_method": false}, "notes_on_the_results": {"notes": ["It was stopped before it finished.", "The remaining notes are on the crystal's structure and ground state.", "The magnetic order is undecided, since the lowest states are too close to rank with confidence.", "A distortion to a lower symmetry strains the crystal by up to 0.4% and shifts atoms by up to 0.03 Å, which is averaged out in the structure that is given.", "The ground state's bands, in r²SCAN, touch or overlap only slightly, and that functional can close a real gap."]}, "run_times": {"this_calculation": ["r²SCAN single point, 17 runs (8 atoms, 576 k-points, spin-polarised): 5.2 to 18 min each on 16 vCPUs (AMD EPYC), summing to 3.9 h.", "r²SCAN single point, 25 runs (16 atoms, 288 k-points, spin-polarised): 22 to 54 min each on 32 vCPUs (AMD EPYC), summing to 17 h.", "r²SCAN single point, with its SCF unconverged, 95 runs (16 atoms, 288 k-points, spin-polarised): 11 to 54 min each on 16 vCPUs (AMD EPYC), summing to 43 h.", "Together these used 1306 vCPU-hours."]}}